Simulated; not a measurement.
{"formula": "Ba2Sb2O7", "space_group": "Imma", "property": "lattice thermal conductivity", "of": {"temperature_K": 600}, "method": {"name": "the phonons' Boltzmann equation with three-phonon, four-phonon and isotope scattering, and wave-like tunnelling between branches, on forces from r²SCAN", "program": "The DFT code, phono3py 4.13 and FourPhonon 1.3, with our own scripts for the force constants", "known_error": "In our test of r²SCAN near 300 K on 7 crystals with such strongly damped phonons, it was typically a factor of 1.4 from the measured value, and mostly too low."}, "notes": ["The crystal is taken as perfectly ordered, and any mixing of its elements on one kind of site, as in a solid solution, would usually lower the conductivity, and greatly if their masses differ widely.", "The conductivity is a mean over directions, for the perfect lattice as it is at 0 K, whether or not that survives to this temperature.", "The force constants were fitted to the forces in 64 randomly displaced supercells, with Born charges found by perturbation theory with r²SCAN.", "The strongest bonds set the cubic forces' share, which says little of a loosely held atom.", "The carriers' medians are weighted by the heat that each mode carries, and that of the free path needn't be the product of the other two. These medians follow whichever modes still carry the heat, so more scattering can raise them.", "Branches are counted from the lowest at each wavevector.", "The phonons' mesh has 250 wavevectors, and a listed mode's share of the heat is that of all its equivalent wavevectors together. The modes nearest Γ also stand for the longer waves that the mesh misses, so their shares, and those of the lowest frequencies, depend on the mesh. The four-phonon rates are sampled at random, so the lifetime and share of a mode that is scattered mostly that way can be far off.", "Tunnelling between branches is in the conductivity, and is left out of the shares of the heat and of the medians.", "An element's sites are numbered in the order in which the structure lists them.", "Wavevectors q are in the reciprocal axes of the conventional cell. After ≡ comes the shortest equivalent one.", "The values leave out spin–orbit coupling.", "The remaining notes are on the crystal's structure and ground state.", "The gap in r²SCAN is typically 20 to 30% too narrow, by our tests."], "caution": "Some of these results are doubtful; see the notes after them.", "values": {"conductivity_W_per_m_K": 1.7, "conductivity_by_axis_W_per_m_K": {"a": 1.7, "b": 1.9, "c": 1.6}, "isotopically_pure_conductivity_W_per_m_K": 1.7, "conductivity_in_100_nm_grains_W_per_m_K": 1.5, "conductivity_by_axis_within_one_100_nm_grain_W_per_m_K": {"a": 1.6, "b": 1.7, "c": 1.4}, "frequency_below_which_heat_is_carried_in_100_nm_grains_cm-1": {"50%": 80, "90%": 352}, "percent_of_heat_by_the_lowest_three_branches_in_100_nm_grains": 28, "lattice_thermal_diffusivity_mm2_per_s": 0.65, "isochoric_heat_capacity_MJ_per_m3_K": 2.62, "heat_carriers": {"median_free_path_nm": 3.9, "median_speed_km_per_s": 2.2, "median_lifetime_ps": 2.2, "percent_of_heat_capacity_that_carries_half_the_heat": 1.3}, "frequency_below_which_heat_is_carried_cm-1": {"50%": 72, "90%": 328}, "percent_of_heat_by_frequency_cm-1": {"0 to 50": 29, "50 to 100": 34, "100 to 150": 12, "150 to 200": 6, "200 to 250": 4, "250 to 300": 3, "300 to 350": 3, "350 to 400": 2, "400 to 450": 2, "over 450": 5}, "percent_of_heat_by_branch": {"1": 10, "2": 17, "3": 7, "4": 5, "5": 12, "6": 5, "7 to 66": 43}, "modes_that_carry_the_most_heat": [{"branch": 1, "at": "q = (0, 0, 1/5)", "equivalent_wavevectors": 2, "frequency_cm-1": 25, "speed_km_per_s": 2.9, "lifetime_ps": 28, "percent_of_heat": 4.5}, {"branch": 2, "at": "q = (0, 1/5, 0)", "equivalent_wavevectors": 2, "frequency_cm-1": 24, "speed_km_per_s": 3.7, "lifetime_ps": 23, "percent_of_heat": 3.9}, {"branch": 5, "at": "q = (1/5, 1/5, 0)", "equivalent_wavevectors": 4, "frequency_cm-1": 66, "speed_km_per_s": 5.5, "lifetime_ps": 3.7, "percent_of_heat": 3.4}, {"branch": 2, "at": "q = (0, 1/5, 1/5)", "equivalent_wavevectors": 4, "frequency_cm-1": 34, "speed_km_per_s": 3.0, "lifetime_ps": 13, "percent_of_heat": 3.4}, {"branch": 5, "at": "q = (1/5, 0, 0)", "equivalent_wavevectors": 2, "frequency_cm-1": 53, "speed_km_per_s": 5.5, "lifetime_ps": 4.6, "percent_of_heat": 2.7}, {"branch": 2, "at": "q = (1/5, 1/5, 0)", "equivalent_wavevectors": 4, "frequency_cm-1": 33, "speed_km_per_s": 2.8, "lifetime_ps": 11, "percent_of_heat": 2.6}, {"branch": 2, "at": "q = (0, 0, 1/5)", "equivalent_wavevectors": 2, "frequency_cm-1": 30, "speed_km_per_s": 3.4, "lifetime_ps": 11, "percent_of_heat": 2.4}, {"branch": 5, "at": "q = (0, 2/5, 0)", "equivalent_wavevectors": 2, "frequency_cm-1": 69, "speed_km_per_s": 4.8, "lifetime_ps": 8.8, "percent_of_heat": 2.2}], "heat_capacity_weighted_anharmonic_linewidth_percent_of_frequency": 5.7, "cubic_forces_at_classical_thermal_displacements_percent_of_harmonic": 21, "four_phonon_percent_of_heat_carrying_phonons_scattering": 21, "tunnelling_percent_of_conductivity": 35}, "structure": {"cell": {"a": 7.689, "b": 10.618, "c": 7.989}, "sites": [["Ba", "4a", 0, 0, 0], ["Ba", "4c", 0.25, 0.25, 0.25], ["Sb", "4b", 0, 0, 0.5], ["Sb", "4d", 0.25, 0.25, 0.75], ["O", "4e", 0, 0.25, 0.8453], ["O", "8h", 0, 0.0881, 0.2927], ["O", "16j", 0.1964, 0.1197, 0.5763]], "relaxed_in": "r²SCAN", "starting_structure": "a calculated one from the Materials Project"}, "ground_state": {"method": "r²SCAN", "program": "dft", "energy_above_hull_meV_per_atom": 19, "magnetic_order": "none"}, "notes_on_the_results": {"notes": ["The conductivity would be 28% higher without four-phonon scattering, and unchanged in the relaxation-time approximation.", "Our own correction for the longest sound waves, which phono3py's mesh samples poorly, gives 9% of the conductivity.", "The grains' walls are taken to scatter every phonon. The conductivity in grains includes 0.60 W/(m K) of tunnelling, which was calculated again with the walls' scattering added to the modes' widths. The values by axis within one grain include tunnelling.", "Tunnelling isn't calculated again for the mean values without four-phonon scattering and with one isotope of each element, but is held at 0.60 W/(m K).", "By the fitted force constants, the lowest optical mode at Γ is 43 cm⁻¹, moving the atoms mostly along c, with 98% of its kinetic energy on Ba (96% on Ba2); and the lowest mode of the waves that double the cell, at the zone-boundary point q = (0, 0, 1) ≡ (0, 1, 0), is 46 cm⁻¹, moving the atoms mostly along c, with 94% of its kinetic energy on Ba (94% on Ba2). A mode can be low because its atoms are heavy, so these shares needn't show which atom is held most loosely.", "At 600 K its phonons are strongly damped. Heat then also shifts their frequencies, which is left out, and can change the value by a third or more.", "A separate calculation of its harmonic spectrum, by frozen waves, found no imaginary mode at its own wavevectors."]}, "run_times": {"this_property": ["Drawing of randomly displaced supercells: 2 s on 4 vCPUs (Intel Xeon).", "r²SCAN single point, 68 runs: from 10 s (66 atoms, 6 k-points) to 44 s (110 atoms, 12 k-points) on 16 vCPUs, summing to 25 min.", "r²SCAN DFPT permittivity and Born charges with their ground state (22 atoms, 48 k-points, further k-points of its own for the field's response): 34 s on 16 vCPUs (AMD EPYC).", "phono3py and FourPhonon, phonon Boltzmann transport with three-phonon scattering and randomly sampled four-phonon processes, after a fit of force constants to given forces (22 atoms, 250 three-phonon q-points): 4.7 min on 16 vCPUs (Intel Xeon).", "Together these used 8.0 vCPU-hours."]}}